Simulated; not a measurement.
{"formula": "Pb4Ti2Ta2O13", "space_group": "Imm2", "property": "relaxed structure and formation energy", "method": {"name": "r²SCAN", "program": "dft", "known_error": "On oxides and halides in our tests, it missed measured formation enthalpies by 0.07 eV per atom and volumes by 1% on average. Its competing phases and elements may have used any of our builds. Put on one zero, their energies agreed within 0.13 meV per atom in nine of ten, but about one magnetic run in fifty ended in another state."}, "notes": ["A learned potential took the relaxation's first steps, and DFT finished it. No distortion of lower symmetry was looked for, except any that an order of spins or orbitals brings, so the crystal may be unstable against one.", "The values with spin–orbit coupling rest on a further run, with no atom moved. All the others leave it out. In our tests on four compounds of Pb, formation energies lay 0.12 eV per atom below measured enthalpies on average without the coupling, and 0.03 below with it.", "The hull is built from a list of measured and predicted phases of these elements, in the same method. Most of those were relaxed by a learned potential and then loosely by DFT, which in a few left the potential's cell as it was.", "In our tests the cohesive energies of 22 transition metals missed by 0.4 eV per atom on average, and a compound carries its elements' errors in proportion.", "Without spin–orbit coupling, which lowers free atoms of Tl, Pb, Bi and Po, the cohesive energy is too high.", "A label such as Pb1 counts that element's sites, in the structure's order.", "The formation energy is relative to fcc Pb, ω-Ti (lower in r²SCAN than its usual form), bcc Ta and O₂ molecules.", "Our list of phases has no other structure of this formula, so none was compared.", "The gap in r²SCAN is typically 20 to 30% too narrow, by our tests.", "With spin–orbit coupling a gap in r²SCAN is usually too narrow, so it needn't be nearer the real one than the gap without."], "values": {"formation_energy_eV_per_atom": -2.537, "energy_above_hull_meV_per_atom": 0, "cohesive_energy_eV_per_atom": 6.04, "band_gap_eV": 1.98, "gap_is_direct": false, "least_direct_gap_eV": 2.4, "density_g_per_cm3": 8.67, "volume_Å3_per_atom": 13.64, "magnetic_order": "none", "formation_energy_with_spin_orbit_eV_per_atom": -2.477, "band_gap_with_spin_orbit_eV": 1.86, "least_direct_gap_with_spin_orbit_eV": 2.28, "dimensions_of_bonding": 3, "is_polar": true, "nearest_neighbours_Å": {"Ti–O": 1.89, "Ta–O": 1.97, "Pb–O": 2.27}, "neighbours": {"Pb1": "7 O (1 at 2.27 and 6 at 2.61 to 2.69 Å)", "Pb2": "7 O at 2.32 to 2.96 Å", "Ti": "6 O at 1.89 to 2.05 Å [TiO₆ octahedron, angles 84 to 93°]", "Ta": "6 O (3 at 1.97, 2 at 1.98 and 1 at 2.01 Å) [TaO₆ octahedron, angles 87 to 94°]", "O1": "4 Pb (2 at 2.27 and 2 at 2.32 Å)", "O2": "2 Ti at 1.89 Å (148° apart) and 2 Pb at 2.96 Å", "O3 and O5": "2 Ta at 1.97 to 2.01 Å (136 to 139° apart) and 2 Pb at 2.61 to 2.69 Å", "O4": "2 Ti at 2.01 Å (134° apart) and 2 Pb at 2.46 Å", "O6 and O7": "1 Ti at 1.93 to 2.05 Å, 1 Ta at 1.97 to 1.98 Å (Ti–O–Ta 136 to 140°) and 2 Pb at 2.51 to 2.79 Å"}, "shortest_distances_of_other_pairs_Å": {"Pb–Pb": 3.52, "Pb–Ti": 3.58, "Ti–Ti": 3.64, "Ti–Ta": 3.68, "Pb–Ta": 3.68, "Ta–Ta": 3.69}, "lowest_mixture_of_other_formulas": [{"formula": "PbTiO3", "space_group": "P4mm", "share_of_atoms": 0.476, "formation_energy_eV_per_atom": -2.544, "structure_is_from": "the Materials Project"}, {"formula": "Pb3Ta4O13", "space_group": "Pmma", "share_of_atoms": 0.293, "formation_energy_eV_per_atom": -2.647, "structure_is_by_analogy": true}, {"formula": "Pb14Ta10O39", "space_group": "Amm2", "share_of_atoms": 0.231, "formation_energy_eV_per_atom": -2.374, "structure_is_by_analogy": true}], "energy_above_that_mixture_meV_per_atom": -1}, "structure": {"cell": {"a": 7.353, "b": 7.42, "c": 10.499}, "sites": [["Pb", "4c", 0.2552, 0, 0], ["Pb", "4d", 0, 0.2626, 0.2409], ["Ti", "4c", 0.2477, 0, 0.5021], ["Ta", "4d", 0, 0.2511, 0.7563], ["O", "2a", 0, 0, 0.1216], ["O", "2a", 0, 0, 0.4526], ["O", "2a", 0, 0, 0.8277], ["O", "2b", 0, 0.5, 0.0769], ["O", "2b", 0, 0.5, 0.6903], ["O", "8e", 0.1887, 0.3112, 0.8845], ["O", "8e", 0.1971, 0.1963, 0.6346]], "relaxed_in": "r²SCAN", "before_relaxation": {"source": "a guess, made by putting other elements into another crystal's structure, and relaxing or resizing it with learned potentials", "space_group": "Imm2", "cell": {"a": 7.368, "b": 7.43, "c": 10.534}, "sites": [["Pb", "4c", 0.2531, 0, 0], ["Pb", "4d", 0, 0.2624, 0.244], ["Ti", "4c", 0.2475, 0, 0.5076], ["Ta", "4d", 0, 0.2515, 0.762], ["O", "2a", 0, 0, 0.1223], ["O", "2a", 0, 0, 0.4612], ["O", "2a", 0, 0, 0.8371], ["O", "2b", 0, 0.5, 0.0866], ["O", "2b", 0, 0.5, 0.7012], ["O", "8e", 0.1882, 0.3106, 0.8942], ["O", "8e", 0.1955, 0.1944, 0.6439]]}}, "notes_on_the_results": {"notes": ["Through its 7 O, Pb1 shares edges with 3 Pb, 2 Ti and 4 Ta, and corners with 3 Pb. Through its 7 O, Pb2 shares edges with 3 Pb, 4 Ti and 2 Ta, and corners with 3 Pb. Through its 6 O, Ti shares edges with 6 Pb, and corners with 2 Ti (Ti–O–Ti 134 to 148°) and 4 Ta. Through its 6 O, Ta shares edges with 6 Pb, and corners with 4 Ti and 2 Ta (Ta–O–Ta 136 to 139°).", "The relaxed crystal is itself among the listed phases, one built by analogy with a form of Pb₄Ti₂Sb₂O₁₃.", "No moments survive from a start with parallel spins.", "The band gap is indirect, from the zone-boundary point k = (0, 0.5, 0.5) to Γ. The least direct gap lies at Γ. Here k is in the reciprocal axes of the conventional cell."]}, "run_times": {"relaxation_and_ground_state": ["The learned potential PET-MAD, first guess at the structure, which DFT may not use (21 atoms): 12 s on 4 vCPUs (Intel Xeon).", "r²SCAN single point, 3 runs (21 atoms): from 14 s (3×3×3 k-mesh) to 20 s (5×5×5 k-mesh) on 4 vCPUs (AMD EPYC), summing to 49 s.", "r²SCAN relaxation (21 atoms, 3×3×3 k-mesh, 7 steps): 22 s on 4 vCPUs (AMD EPYC).", "r²SCAN single point with band energies, 2 runs (21 atoms, 3×3×3 k-mesh): 11 s (bands at 55 k-points) and 12 s (bands at 39 k-points) on 16 vCPUs (Intel Xeon).", "r²SCAN single point with band energies (21 atoms, 3×3×3 k-mesh, bands at 15 k-points): 17 s on 4 vCPUs (Intel Xeon).", "r²SCAN+SOC single point with band energies, 2 runs (21 atoms, 3×3×3 k-mesh): 10 s (with a search for the band edges over many further k-points) and 23 s (bands at 10 k-points) on 16 vCPUs.", "Together these used 22 vCPU-minutes."]}}